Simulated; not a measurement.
{"formula": "CuMoTeO6", "space_group": "P2_12_12", "property": "magnetic ordering temperature, exchange couplings and magnons", "method": {"name": "r²SCAN+U+rVV10 (U = 3 eV on Cu and 2.7 eV on Mo) fit to collinear orders' energies, with a classical Monte Carlo", "program": "The DFT code and UppASD 6.0.2", "known_error": "Our tests had too few crystals with such spins to give its error."}, "notes": ["These values belong to the calculated collinear order, which may well not be the real one, and another order would have others.", "The couplings are from the energies of collinear orders, with the relaxed crystal held. 16 runs were made, in cells of up to 36 atoms. The k-meshes have 24 to 48 points.", "Without a U, this fit gave KCuF₃ five times its measured temperature, so with spins on Cu its temperatures may be far too high.", "The model leaves out anisotropy, which can hold a collinear order against a small gain.", "The Curie–Weiss temperature is much rougher than an ordering temperature, and can have the wrong sign where couplings compete.", "A coupling's neighbours are the number of such pairs that an atom of its first site has, on average.", "With the same couplings, quantum spins S would have mean-field and Curie–Weiss temperatures (S + 1)/S times as large as these classical ones.", "With a U the couplings and magnons may still be too strong. Classical spins order too low, which can hide that in the temperature.", "The values leave out spin–orbit coupling.", "The remaining notes are on the crystal's structure and ground state.", "In our tests on ten oxides and oxychlorides of divalent Cu, the gap in r²SCAN with a U missed measured ones by 0.4 eV on average, and was from 1.0 too narrow to 0.4 too wide.", "r²SCAN+U+rVV10 can choose the wrong magnetic order, or give one to a crystal that really has none."], "caution": "Some of these results are doubtful; see the notes after them.", "values": {"curie_temperature_K": null, "mean_field_temperature_K": null, "curie_weiss_temperature_K": 13, "model_keeps_the_order": false, "magnon_bandwidth_meV": null, "mean_spins_with_what_they_induce_μB": {"Cu": 1.0}, "chief_couplings": [{"pair": "Cu–Cu", "distance_Å": 3.68, "neighbours": 4, "J_meV": 0.62}, {"pair": "Cu–Cu", "distance_Å": 4.91, "neighbours": 2, "J_meV": 0.3}, {"pair": "Cu–Cu", "distance_Å": 5.38, "neighbours": 2, "J_meV": 0.07}, {"pair": "Cu–Cu", "distance_Å": 7.29, "neighbours": 2, "J_meV": 0.01}, {"pair": "Cu–Cu", "distance_Å": 8.71, "neighbours": 2, "J_meV": -0.01}]}, "structure": {"cell": {"a": 4.909, "b": 5.383, "c": 8.714}, "sites": [["Cu", "2a", 0, 0, 0.0293], ["Mo", "2b", 0, 0.5, 0.6964], ["Te", "2b", 0, 0.5, 0.2481], ["O", "4c", 0.1415, 0.2856, 0.576], ["O", "4c", 0.2158, 0.1641, 0.2022], ["O", "4c", 0.2512, 0.1571, 0.8868]], "relaxed_in": "r²SCAN+U+rVV10 (U = 3 eV on Cu and 2.7 eV on Mo)", "starting_structure": "a calculated one from the Open Quantum Materials Database"}, "ground_state": {"method": "r²SCAN+U+rVV10", "program": "dft", "energy_above_hull_meV_per_atom": 22, "magnetic_order": "ferromagnetic", "kind_of_order_is_decided_in_this_method": false}, "notes_on_the_results": {"notes": ["They are fitted to E = −Σ J e·e over pairs of unit vectors, so a positive J favours parallel spins. There are 5 couplings, out to 8.7 Å, which take in those of longer bonds. The fit has no separate term for one bond within that reach, at 7.29 Å, so its coupling is either missing or taken in by others. The fit misses the energies by 0.00 meV per spin, where those energies span 2.5 meV per spin.", "All of one atom's couplings add up to: Cu +3.24 meV.", "Cooled in UppASD, the model ends in another collinear order, 0.02 meV per spin below this order. That gain is 1.1% of the cooled state's energy. In that state the Cu–Cu pairs at 8.71 Å that are parallel in this order have a mean cosine of −1.00.", "In a classical Monte Carlo (UppASD) the cooled state orders at 7.1 K, against 13 K in mean field. Since that state isn't the collinear order that was calculated, neither of its temperatures is given as a value. In one direction its order has next to no stiffness, since its layers or chains are hardly coupled or since couplings cancel, and a lone layer or chain of such spins never quite orders. So the Monte Carlo's figure is only an estimate: the temperature at which the order spreads across the finite sample that was simulated, or across one of its layers. Whether and where the real crystal orders would depend on its anisotropy and on quantum fluctuations, which are left out.", "The remaining notes are on the crystal's structure and ground state.", "The magnetic order is undecided, since the lowest states are too close to rank with confidence.", "The gap depends on the order: in r²SCAN+U+rVV10 and on the same k-points, another state, with opposed spins and no net moment, has a gap that is 0.06 eV wider."]}, "run_times": {"this_property": ["r²SCAN+U+rVV10 single point, 15 runs (spin-polarised): from 15 s (18 atoms, 48 k-points) to 45 s (36 atoms, 24 k-points) on 16 vCPUs (AMD EPYC), summing to 7.7 min.", "r²SCAN+U+rVV10 single point (18 atoms, 48 k-points, spin-polarised): 35 s on 4 vCPUs (AMD EPYC).", "UppASD, classical Heisenberg Monte Carlo temperature scan with the model's ground state (2 spins and 12 couplings per cell, supercells of some thousands of spins): 41 s on 16 vCPUs (AMD EPYC).", "Together these used 2.3 vCPU-hours."]}}